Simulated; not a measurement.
{"material": "amorphous SiO₂/largely crystalline HfO₂ with an oxide layer of Gd, at 10.9×10¹⁴ cations/cm²", "family": "thinner and thicker dipole layers between amorphous silica and largely crystalline hafnia", "design": {"dopant": "Gd", "codopant": null, "share": 50, "cations": 12}, "added_cations_1e14_per_cm2": {"Gd": 10.88}, "method": "Learned potentials made this structure. NEP89 quenched the two films, and PET-MAD relaxed them, and then, with every mass set to 25 u, melted the middle of the stack at 5000 K, held it at 3200 K for 4.5 ps, cooled it to 1400 K in 9 ps and then to 100 K, and relaxed it. r²SCAN in VASP at 420 eV (PAW, Γ point, dipole correction) then relaxed it for up to 12 steps, towards 0.12 eV/Å. Atoms tagged 0 stayed where the potentials put them, and those tagged 2 moved as one body. A threshold shift is the vacuum step of a blank, which is the same stack with a layer of HfO₂, less this stack's. The learned potential is poor for open 4f shells, so it melted Y in place of Gd, and only the DFT relaxation tells the two apart. There Gd is trivalent, with its 4f electrons held in the core, so their levels are left out of the gap. Our DFT code has no PAW file of Eu, Gd or Yb with 4f in the core, so VASP calculated these cells. The undoped ones are our DFT code's. The blank's layer has as many cations as this one. What HSE06 adds to the blank is taken from a blank with eight. No cell was tested for whether bonds still join the silica to the hafnia.", "check_against_measurements": "At this dose the method failed its check. With La, Al and Y, mean shifts from the blank were 0.37 V off, where predicting no shift gives 0.29, though the three came out in the measured order. From the stack with no layer, which wasn't the check's zero, they were 0.20 V off. The measured values were interpolated or scaled from other doses, and the other elements and quantities are unchecked at this one. Measured with Gd alone, in other stacks: about −0.35 V from a cap of unknown dose, though +0.11 V without the gate's silicon overlayer (Caraveo-Frescas et al., Applied Physics Letters, 2012).", "limits": "There is no silicon channel, gate metal or fixed charge, and the layer was put at the interface by hand. The potentials have no explicit long-range electrostatics. PET-MAD's energies favour large dipoles more than r²SCAN's do, so it probably exaggerates differences between layers. The slab's free faces can set its gap. The melt's height is fixed by an assumed volume for each oxide, which the added thickness mostly repeats.", "note": "This is one small glass. Its step scatters from glass to glass by 0.6 to 1.2 V, depending on the layer, so only the mean of many is a prediction. A state's shares are of its weight inside VASP's PAW spheres, and another division would give other shares.", "zero_of_the_shifts": "The blank only adds HfO₂ to HfO₂, which should shift nothing, yet its vacuum step lies 0.41 ± 0.05 V from that of the stack with no layer, for an unknown cause. So the zero of these shifts is unsure by about that much, and those from the blank were mostly more negative than the measured ones.", "threshold_shift_of_all_cells_V": {"mean": -0.701, "standard_error": 0.078, "cells": 128, "mean_from_the_stack_with_no_layer": -0.291}, "r2SCAN": {"vacuum_step_hafnia_less_silica_eV": -0.894, "slab_gap_eV": 4.275, "highest_filled_state_shares": {"O": 0.88, "Si": 0.0, "Hf": 0.03, "Gd": 0.09}, "lowest_empty_state_shares": {"O": 0.13, "Si": 0.0, "Hf": 0.86, "Gd": 0.01}, "threshold_shift_V": -0.945, "largest_force_left_eV_per_angstrom": 0.438, "dopants": {"Gd": {"effective_coordination_number": 5.57, "oxygen_bond_angstrom": 2.312, "share_of_its_oxygens_on_Si": 0.26, "share_of_its_oxygens_on_Hf": 0.62}}, "Si_O_Si_bridges": 43, "oxygens_on_one_Si": 10, "O_O_bonds": 0}, "structure_from_the_learned_potentials": {"cell_angstrom": [10.5, 10.5, 30.0], "elements": "O O O O O Si Si O O O O O O O Si O O Si O O O Si Si Si Si O O Si O O O Si O Si O O O O O O O Si O O O Si O Si O O Si Si O O Si O Si O O Si Si O O O Si O Si O O Si O Si O O O O Hf Hf O Hf Hf O O O O O O O O Hf O O Hf Hf O Hf O Hf Hf O O O Hf O Hf Hf O Hf O Hf O O O O Hf O Hf Hf O Hf O Hf O Hf O O O O O O O O O O O O O O O Hf Hf Hf O O O O O O O O Gd Gd Gd O O Gd O O Gd O Gd O Gd Gd Gd O Gd O O O Gd O Gd O", "tags": "000100001100000111100001011101001111100100100110101111101101001110011110211212212211111222212122211111211222112122121222111211122212112221212112111111111111111111111111111111", "positions_angstrom": [[8.595, 2.858, 5.013], [7.49, 2.323, 7.323], [4.572, 2.184, 7.607], [5.483, 6.77, 11.823], [8.938, 7.068, 8.264], [7.246, 3.088, 5.914], [4.482, 1.883, 6.018], [7.182, 4.684, 6.196], [7.919, 4.023, 12.204], [4.44, 0.286, 9.429], [0.291, 10.341, 7.677], [3.583, 8.041, 5.561], [9.866, 8.601, 5.971], [5.073, 6.066, 6.125], [10.054, 2.414, 5.615], [10.284, 4.304, 11.446], [2.486, 4.234, 11.622], [4.217, 1.838, 9.147], [2.713, 2.392, 9.601], [5.875, 2.416, 5.334], [7.478, 7.368, 6.163], [3.532, 6.531, 6.165], [8.811, 2.454, 8.245], [5.656, 8.076, 10.889], [6.568, 6.095, 6.7], [8.676, 3.596, 9.41], [2.401, 9.584, 10.57], [2.859, 1.464, 14.16], [2.935, 6.519, 7.686], [3.625, 4.937, 9.513], [10.207, 0.818, 5.277], [3.209, 9.513, 6.149], [5.282, 4.108, 13.204], [9.717, 10.224, 11.669], [1.994, 2.763, 14.547], [0.442, 9.318, 12.433], [8.944, 1.129, 9.111], [2.65, 5.409, 5.351], [6.499, 6.269, 8.321], [4.902, 2.823, 10.33], [4.184, 0.282, 5.773], [2.167, 3.931, 5.892], [1.101, 5.519, 9.588], [8.343, 9.506, 7.79], [10.048, 2.59, 7.225], [7.705, 6.789, 9.298], [4.439, 1.714, 13.899], [9.527, 10.202, 8.687], [8.284, 5.874, 10.49], [0.786, 3.398, 5.189], [3.453, 3.617, 10.429], [2.086, 9.622, 12.197], [9.856, 9.588, 10.147], [4.434, 8.191, 9.816], [1.113, 5.173, 11.188], [2.064, 4.099, 7.527], [3.526, 9.445, 9.358], [2.359, 0.604, 12.842], [1.741, 9.798, 5.553], [8.736, 4.353, 10.854], [8.673, 8.107, 6.995], [3.147, 9.31, 7.751], [2.896, 8.524, 13.111], [5.664, 9.457, 11.775], [6.742, 10.34, 12.623], [3.262, 2.797, 5.488], [2.335, 5.307, 8.597], [7.067, 8.055, 10.076], [9.928, 1.256, 11.987], [5.778, 2.579, 13.488], [6.945, 2.607, 14.629], [0.245, 10.005, 6.087], [3.998, 2.518, 24.92], [4.948, 3.967, 19.181], [4.712, 5.978, 21.199], [1.556, 2.517, 24.981], [6.516, 2.489, 19.392], [2.705, 4.266, 24.555], [9.205, 7.766, 22.966], [4.387, 4.261, 17.253], [0.117, 6.016, 23.456], [9.246, 9.521, 24.917], [5.286, 0.769, 19.139], [7.783, 6.04, 21.056], [2.267, 4.374, 19.735], [2.6, 2.402, 21.281], [10.3, 7.911, 18.968], [9.245, 2.521, 24.919], [6.804, 2.518, 24.974], [2.704, 0.766, 24.554], [6.485, 0.769, 23.156], [2.886, 1.503, 19.054], [7.951, 4.268, 24.548], [1.189, 2.56, 19.621], [1.556, 9.515, 24.979], [0.119, 2.518, 23.451], [9.208, 0.774, 22.963], [9.24, 0.649, 20.885], [3.924, 0.831, 20.82], [5.127, 9.59, 21.356], [0.113, 0.69, 19.384], [7.918, 2.205, 20.75], [2.704, 7.765, 24.556], [2.296, 7.506, 19.737], [8.98, 7.684, 20.632], [5.367, 6.019, 23.446], [6.481, 4.269, 23.157], [7.952, 7.767, 24.549], [1.683, 5.808, 14.526], [1.155, 4.276, 15.717], [3.957, 0.769, 22.969], [10.418, 9.375, 21.301], [6.805, 6.019, 24.972], [3.998, 9.521, 24.926], [3.933, 7.964, 20.814], [3.956, 7.772, 22.97], [1.215, 9.298, 19.513], [7.954, 0.769, 24.546], [1.233, 0.767, 23.165], [0.12, 9.516, 23.45], [10.401, 2.532, 21.319], [8.976, 4.349, 20.839], [10.317, 6.016, 21.121], [5.367, 2.518, 23.448], [4.486, 2.367, 16.731], [8.565, 6.799, 14.448], [7.666, 4.213, 19.174], [1.231, 4.269, 23.169], [1.558, 6.016, 24.987], [4.0, 6.019, 24.923], [5.219, 2.525, 21.272], [6.806, 9.519, 24.974], [7.527, 1.947, 17.764], [2.025, 9.9, 17.763], [9.202, 4.274, 22.964], [3.954, 4.272, 22.966], [9.246, 6.018, 24.928], [7.829, 7.423, 18.844], [1.233, 7.762, 23.168], [3.718, 0.652, 17.408], [5.366, 9.519, 23.451], [3.783, 4.051, 20.928], [2.676, 9.746, 20.812], [6.483, 7.769, 23.158], [6.396, 9.968, 14.171], [0.093, 8.635, 15.675], [2.748, 0.396, 15.433], [1.292, 6.495, 12.04], [9.25, 1.028, 15.216], [2.564, 4.985, 17.085], [9.123, 3.575, 17.342], [7.224, 0.674, 15.947], [9.053, 2.511, 13.576], [0.678, 2.605, 17.317], [5.087, 7.851, 19.228], [0.12, 7.347, 13.916], [5.887, 5.435, 17.109], [8.03, 9.507, 17.073], [6.571, 9.349, 18.73], [6.546, 1.462, 12.432], [1.029, 5.917, 18.844], [9.796, 3.831, 15.126], [3.396, 6.145, 13.105], [9.006, 7.58, 16.816], [6.285, 5.982, 19.327], [10.215, 4.047, 19.265], [0.447, 0.216, 16.284], [10.285, 5.59, 17.009], [8.244, 9.802, 12.27], [4.942, 6.93, 14.438], [4.54, 8.988, 14.756], [5.145, 9.886, 16.745], [6.772, 5.843, 13.468], [8.012, 9.629, 20.417]]}, "structure_after_r2SCAN": {"cell_angstrom": [10.5, 10.5, 30.0], "elements": "O O O O O Si Si O O O O O O O Si O O Si O O O Si Si Si Si O O Si O O O Si O Si O O O O O O O Si O O O Si O Si O O Si Si O O Si O Si O O Si Si O O O Si O Si O O Si O Si O O O O Hf Hf O Hf Hf O O O O O O O O Hf O O Hf Hf O Hf O Hf Hf O O O Hf O Hf Hf O Hf O Hf O O O O Hf O Hf Hf O Hf O Hf O Hf O O O O O O O O O O O O O O O Hf Hf Hf O O O O O O O O Gd Gd Gd O O Gd O O Gd O Gd O Gd Gd Gd O Gd O O O Gd O Gd O", "tags": "000100001100000111100001011101001111100100100110101111101101001110011110211212212211111222212122211111211222112122121222111211122212112221212112111111111111111111111111111111", "positions_angstrom": [[8.595, 2.858, 5.013], [7.49, 2.323, 7.323], [4.572, 2.184, 7.607], [5.572, 6.665, 11.808], [8.938, 7.068, 8.264], [7.246, 3.088, 5.914], [4.482, 1.883, 6.018], [7.182, 4.684, 6.196], [7.823, 3.929, 12.118], [4.513, 0.184, 9.399], [0.291, 10.341, 7.677], [3.583, 8.041, 5.561], [9.866, 8.601, 5.971], [5.073, 6.066, 6.125], [10.054, 2.414, 5.615], [10.208, 4.239, 11.418], [2.366, 3.992, 11.538], [4.234, 1.723, 9.116], [2.696, 2.242, 9.492], [5.875, 2.416, 5.334], [7.478, 7.368, 6.163], [3.532, 6.531, 6.165], [8.811, 2.454, 8.245], [5.672, 7.964, 10.869], [6.568, 6.095, 6.7], [8.631, 3.611, 9.366], [2.397, 9.472, 10.468], [2.989, 1.233, 13.991], [2.935, 6.519, 7.686], [3.578, 4.864, 9.55], [10.207, 0.818, 5.277], [3.209, 9.513, 6.149], [5.16, 3.89, 13.066], [9.802, 10.049, 11.604], [2.325, 2.639, 14.362], [0.492, 9.106, 12.334], [8.954, 1.129, 9.124], [2.65, 5.409, 5.351], [6.499, 6.269, 8.321], [4.85, 2.721, 10.319], [4.184, 0.282, 5.773], [2.167, 3.931, 5.892], [1.042, 5.422, 9.525], [8.343, 9.506, 7.79], [10.048, 2.59, 7.225], [7.715, 6.783, 9.292], [4.575, 1.376, 13.63], [9.527, 10.202, 8.687], [8.296, 5.868, 10.474], [0.786, 3.398, 5.189], [3.376, 3.465, 10.361], [2.122, 9.439, 12.089], [9.898, 9.486, 10.069], [4.45, 8.082, 9.792], [1.075, 5.022, 11.111], [2.064, 4.099, 7.527], [3.567, 9.355, 9.33], [2.386, 0.426, 12.696], [1.741, 9.798, 5.553], [8.668, 4.332, 10.82], [8.673, 8.107, 6.995], [3.147, 9.31, 7.751], [2.957, 8.328, 12.937], [5.656, 9.357, 11.744], [6.834, 10.19, 12.514], [3.262, 2.797, 5.488], [2.335, 5.307, 8.597], [7.076, 8.052, 10.046], [10.053, 1.068, 11.927], [5.811, 2.403, 13.295], [6.93, 2.558, 14.482], [0.245, 10.005, 6.087], [4.264, 2.069, 24.539], [5.136, 3.544, 18.762], [4.952, 5.541, 20.819], [1.822, 2.068, 24.6], [6.733, 2.108, 19.175], [2.971, 3.817, 24.174], [9.472, 7.317, 22.585], [4.736, 3.751, 16.792], [0.383, 5.567, 23.075], [9.512, 9.072, 24.535], [5.473, 0.424, 18.863], [8.012, 5.623, 20.706], [2.447, 3.93, 19.446], [2.866, 1.982, 20.948], [10.485, 7.521, 18.7], [9.512, 2.072, 24.538], [7.07, 2.069, 24.592], [2.97, 0.317, 24.173], [6.751, 0.32, 22.774], [3.047, 1.084, 18.732], [8.217, 3.819, 24.166], [1.393, 2.168, 19.268], [1.822, 9.066, 24.598], [0.385, 2.069, 23.069], [9.474, 0.326, 22.582], [9.46, 0.251, 20.523], [4.135, 0.418, 20.48], [5.401, 9.139, 20.961], [0.246, 0.228, 18.921], [8.167, 1.85, 20.525], [2.971, 7.316, 24.175], [2.502, 7.09, 19.473], [9.187, 7.279, 20.334], [5.633, 5.57, 23.065], [6.747, 3.82, 22.776], [8.218, 7.318, 24.167], [1.848, 5.646, 14.382], [1.385, 4.079, 15.485], [4.224, 0.32, 22.588], [10.685, 9.012, 20.955], [7.071, 5.57, 24.591], [4.264, 9.072, 24.545], [4.164, 7.543, 20.47], [4.222, 7.323, 22.588], [1.451, 8.846, 19.233], [8.22, 0.32, 24.165], [1.499, 0.318, 22.784], [0.386, 9.067, 23.068], [10.682, 2.024, 20.947], [9.158, 3.924, 20.503], [10.546, 5.588, 20.787], [5.633, 2.069, 23.066], [4.932, 1.823, 16.448], [8.633, 6.553, 14.416], [7.836, 3.801, 18.878], [1.497, 3.82, 22.788], [1.824, 5.567, 24.606], [4.267, 5.57, 24.542], [5.456, 2.126, 20.927], [7.072, 9.07, 24.593], [7.869, 1.444, 17.731], [2.198, 9.449, 17.483], [9.468, 3.825, 22.583], [4.22, 3.823, 22.585], [9.512, 5.568, 24.547], [8.001, 7.078, 18.572], [1.499, 7.314, 22.786], [3.816, 0.219, 17.107], [5.633, 9.07, 23.07], [4.012, 3.625, 20.556], [2.942, 9.329, 20.469], [6.749, 7.32, 22.776], [6.557, 9.775, 14.048], [0.195, 8.387, 15.506], [2.897, 0.169, 15.244], [1.378, 6.343, 11.913], [9.211, 1.103, 15.273], [2.927, 4.498, 16.792], [9.294, 3.147, 16.957], [7.129, 0.523, 15.859], [9.071, 2.37, 13.412], [0.881, 2.224, 17.065], [5.238, 7.453, 18.841], [0.206, 7.117, 13.767], [6.257, 4.918, 16.616], [8.313, 9.32, 16.841], [6.75, 9.012, 18.513], [6.712, 1.318, 12.296], [1.206, 5.513, 18.617], [10.055, 3.651, 14.8], [3.505, 5.887, 12.909], [9.134, 7.239, 16.589], [6.461, 5.586, 18.956], [10.38, 3.61, 18.954], [0.165, -0.094, 16.492], [10.556, 5.233, 16.739], [8.318, 9.628, 12.155], [4.964, 6.656, 14.389], [4.635, 8.757, 14.499], [5.274, 9.486, 16.535], [6.788, 5.556, 13.66], [8.256, 9.202, 20.18]]}, "run_times": ["melt and quench of 2 cells with the learned potential PET-MAD, 64 runs (174 atoms): 2,160 to 6,438 s each on 4 vCPUs (AMD EPYC, Intel Xeon).", "r²SCAN relaxation in VASP, 128 runs (174 atoms): 1,332 to 7,507 s each on 16 vCPUs (AMD EPYC, Intel Xeon).", "HSE06 single point in VASP, 4 runs (174 atoms): 1,498 to 1,744 s each on 16 vCPUs (AMD EPYC)."]}